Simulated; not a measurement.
{"formula": "LaPtIn", "space_group": "P-62m", "property": "vacancy", "of": {"defect": "In vacancy", "charge": 0}, "method": {"name": "r²SCAN supercell, relaxed in a fixed cell", "program": "dft", "known_error": "In 25 pure metals the vacancy's energy was 0.3 eV from the measured one on average and up to 1.1 eV off; no alloy or metallic compound was checked, and of magnetic compounds only two oxides, whose O vacancies were 0.3 and 0.9 eV too high."}, "notes": ["It is in a supercell of 54 atoms that repeats every 11.3 Å.", "In the compound the chemical potential of In is at most its element's, and wherever it is lower, the vacancy costs less by as much.", "The values leave out spin–orbit coupling."], "caution": "The crystal's structure or ground state is in some doubt; see the notes after the results.", "values": {"formation_energy_with_its_atom_put_in_its_element_eV": 1.8, "the_same_with_no_atom_moved_eV": 2.05, "element_as": "tetragonal In (space group I4/mmm)", "change_of_net_moment_muB": 0.0}, "structure": {"cell": {"a": 7.774, "c": 4.129}, "sites": [["La", "3f", 0.4135, 0, 0], ["Pt", "1a", 0, 0, 0], ["Pt", "2d", "1/3", "2/3", 0.5], ["In", "3g", 0.7535, 0, 0.5]], "relaxed_in": "r²SCAN", "starting_structure": "a calculated one from the Materials Project"}, "ground_state": {"method": "r²SCAN", "program": "dft", "energy_above_hull_meV_per_atom": 0, "magnetic_order": "none"}, "notes_on_the_results": {"notes": ["Relaxing moves the nearest atoms: 4 Pt by 0.08 to 0.18 Å outwards; 2 In by 0.03 Å inwards; 2 La by 0.04 Å inwards.", "A learned potential (PET-OMat) gave DFT its first guess. It also pushed the atoms around this vacancy to look for other minima, and the lowest that it reached in that way led DFT to a higher form. Also relaxed: the same site from a pushed guess, 0.59 eV higher (its largest move is Pt's 2.70 Å and its shortest new contact is Pt–Pt at 2.90 Å). That comparison is only on the relaxation's coarser k-points.", "The remaining notes are on the crystal's structure and ground state.", "Learned potentials relaxed some other structures of this formula and put them higher, and DFT didn't calculate them, so one may still be lower."]}, "run_times": {"this_property": ["The learned potential PET-OMat, relaxations of a supercell with a vacancy (53 atoms, 1 defect position): 27 s on 16 vCPUs (AMD EPYC).", "r²SCAN relaxation in a fixed cell, 3 runs (3×3×3 k-mesh): from 75 s (54 atoms, 4 steps) to 1.7 min (53 atoms, 5 steps) on 16 vCPUs (AMD EPYC), summing to 4.4 min.", "r²SCAN single point, 6 runs (53 atoms): from 54 s (3×3×3 k-mesh) to 3.5 min (5×5×5 k-mesh) on 16 vCPUs (AMD EPYC), summing to 12 min.", "r²SCAN single point, 2 runs (9 atoms): 18 s (162 k-points) and 37 s (750 k-points) on 4 vCPUs (AMD EPYC).", "Together these used 4.5 vCPU-hours.", "Its runs, timed or not, include those on the perfect crystal, but not any shared ones behind its element's energy."]}}